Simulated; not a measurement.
{"formula": "Y3AuIn2", "space_group": "P4/mmm", "property": "Bader charges", "method": {"name": "r²SCAN, with Bader's analysis of the density", "program": "our DFT code", "known_error": "In our tests on over 100 crystals, our DFT code's and VASP's mean charges of an element differed by 0.01 e in the median, and by about 0.3 e at most, in perchlorates, where our DFT code's match a calculation with all the electrons."}, "notes": ["Sites are numbered by element in the order of the structure's list, and are given only where an element's atoms differ by 0.05 e or more.", "A Bader charge is not an oxidation state: in a salt it's usually smaller, and in an alloy it also counts how the atoms share the space.", "Our own script averages the atoms' charges, and gives any maximum of the density on a bond between two like atoms of a non-metal or metalloid to those atoms.", "Electrons between the atoms, as in an electride, count as an atom's unless the density has a maximum there.", "The values leave out spin–orbit coupling."], "values": {"mean_charges_e": {"Y": 1.54, "Au": -1.81, "In": -1.4}, "charges_of_unlike_sites_e": {"Y1": 1.41, "Y2": 1.6}, "mean_basin_volumes_Å3": {"Y": 17.5, "Au": 31.1, "In": 34.5}}, "structure": {"cell": {"a": 3.585, "c": 11.864}, "sites": [["Y", "1a", 0, 0, 0], ["Y", "2g", 0, 0, 0.3504], ["Au", "1d", 0.5, 0.5, 0.5], ["In", "2h", 0.5, 0.5, 0.1748]], "relaxed_in": "r²SCAN", "starting_structure": "a calculated one from the Alexandria database"}, "ground_state": {"method": "r²SCAN", "program": "our DFT code", "energy_above_hull_meV_per_atom": 29, "magnetic_order": "none"}, "repeats": [{"of": "Bader's analysis", "report": ["The program critic2 divided VASP's r²SCAN density of our DFT code's structure among the atoms by Bader's method.", "Bader charges, in e, as each element's mean: Y +1.53, Au −1.80 and In −1.39.", "Where an element's atoms differ, their charges by site are: Y1 +1.40 and Y2 +1.59."]}], "run_times": {"this_property": ["Our DFT code, r²SCAN single point with Bader charges (6 atoms, 588 k-points): 16 s on 4 vCPUs (AMD EPYC)."]}}